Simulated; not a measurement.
{"formula": "Bi2Ge3Te6", "space_group": "R3m", "property": "phonon spectrum", "method": {"name": "harmonic phonons by finite displacements in r²SCAN+rVV10", "program": "The DFT code for the forces and phonopy 4.13 for the interpolation, with our own scripts for the force constants and sums", "known_error": "In our tests on crystals that r²SCAN makes metals without moments, the entropy at 298 K was typically 2% from the measured one and at worst 13% too low (13 crystals), the highest optical frequency at Γ, without any longitudinal shift, typically 4% and at worst 14% (14), and the zone's boundary wasn't tested."}, "notes": ["The force constants are from frozen waves at 4 distinct wavevectors, on a superlattice that is at least 8 Å across. One 10.5 Å across wasn't run, since it might have passed our limits on one calculation's memory, time or number of runs. The softest waves were calculated again with more k-points.", "The electrons are smeared by 0.15 eV, which weakens any anomaly that comes from the Fermi surface.", "The sums over the modes are given whether or not the crystal survives to each temperature, and leave out anharmonicity, thermal expansion and the electrons' part.", "The k-points can move a metal's low modes far: in our tests a denser mesh raised one by half in one metal, and made a large imaginary one real in another.", "An instability that the Fermi surface causes between the calculated wavevectors could be missed, as could a weak one to a uniform strain.", "The Debye temperature is that of a Debye spectrum with the same mean frequency, and can lie far from the usual one, which rests on the sound waves.", "The dispersion's lines are in the reciprocal axes of the conventional cell, and run from Γ up to the wave that doubles the primitive cell. A point with * is interpolated, which is least sure for the lowest branches, and can make a real mode imaginary. On a superlattice under 10 Å across, a low mode with * can be off by half or more, as one was in our test of HfVGe.", "Wavevectors q are in the reciprocal axes of the conventional cell.", "The vibrations are calculated without spin–orbit coupling, which can shift them with such heavy atoms.", "The remaining notes are on the crystal's structure and ground state.", "A real form can lie above another if it is made at high pressure or temperature. DFT can also misrank two forms, as r²SCAN puts rutile above anatase, and hcp Co above bcc."], "caution": "Some of these results are doubtful; see the notes after them.", "values": {"has_imaginary_modes": false, "highest_frequency_cm-1": 188, "optical_frequencies_at_gamma_cm-1": [25, 25, 31, 31, 33, 41, 42, 42, 51, 51, 61, 68, 81, 81, 95, 95, 100, 100, 113, 133, 133, 139, 145, 146, 146, 150, 150, 177, 187, 188], "frequencies_at_zone_boundary_cm-1": {"q = (0, 0, 3/2)": [11, 11, 14, 21, 21, 24, 34, 34, 40, 40, 47, 51, 51, 58, 69, 81, 81, 94, 94, 100, 100, 115, 133, 133, 141, 146, 146, 146, 150, 150, 177, 188, 188], "q = (1/2, 0, 1/2)": [28, 39, 52, 52, 55, 57, 58, 64, 65, 68, 71, 75, 79, 84, 88, 90, 98, 99, 100, 102, 114, 116, 119, 122, 128, 128, 130, 134, 134, 136, 161, 172, 175], "q = (0, 1/2, 1)": [28, 39, 52, 52, 55, 58, 58, 63, 64, 69, 71, 75, 79, 84, 88, 90, 98, 99, 100, 102, 114, 116, 119, 122, 128, 128, 130, 134, 134, 136, 161, 172, 175]}, "dispersion_cm-1": {"(ζ, 0, 0)": {"ζ = 0": [0, 0, 0, 25, 25, 31, 31, 33, 41, 42, 42, 51, 51, 61, 68, 81, 81, 95, 95, 100, 100, 113, 133, 133, 139, 145, 146, 146, 150, 150, 177, 187, 188], "ζ = 3/4*": [31, 34, 39, 42, 44, 45, 46, 50, 54, 56, 59, 66, 69, 71, 78, 86, 90, 97, 100, 100, 109, 113, 129, 131, 133, 137, 138, 142, 147, 149, 165, 173, 174], "ζ = 3/2": [28, 39, 52, 52, 55, 57, 58, 64, 65, 68, 71, 75, 79, 84, 88, 90, 98, 99, 100, 102, 114, 116, 119, 122, 128, 128, 130, 134, 134, 136, 161, 172, 175]}, "(ζ, ζ, 0)": {"ζ = 0": [0, 0, 0, 25, 25, 31, 31, 33, 41, 42, 42, 51, 51, 61, 68, 81, 81, 95, 95, 100, 100, 113, 133, 133, 139, 145, 146, 146, 150, 150, 177, 187, 188], "ζ = 1/3*": [39, 40, 52, 55, 57, 58, 63, 65, 68, 75, 78, 81, 90, 90, 91, 92, 97, 97, 109, 110, 110, 111, 118, 121, 134, 135, 136, 137, 142, 144, 147, 149, 151], "ζ = 1/2": [28, 39, 52, 52, 55, 57, 58, 64, 65, 68, 71, 75, 79, 84, 88, 90, 98, 99, 100, 102, 114, 116, 119, 122, 128, 128, 130, 134, 134, 136, 161, 172, 175]}, "(0, 0, ζ)": {"ζ = 0": [0, 0, 0, 25, 25, 31, 31, 33, 41, 42, 42, 51, 51, 61, 68, 81, 81, 95, 95, 100, 100, 113, 133, 133, 139, 145, 146, 146, 150, 150, 177, 187, 188], "ζ = 3/4*": [7, 7, 9, 23, 23, 29, 33, 33, 41, 41, 45, 51, 51, 60, 69, 81, 81, 95, 95, 100, 100, 114, 133, 133, 140, 145, 146, 146, 150, 150, 177, 187, 188], "ζ = 3/2": [11, 11, 14, 21, 21, 24, 34, 34, 40, 40, 47, 51, 51, 58, 69, 81, 81, 94, 94, 100, 100, 115, 133, 133, 141, 146, 146, 146, 150, 150, 177, 188, 188]}}, "density_of_states": {"bin_width_cm-1": 10, "percent_of_modes": [0, 0, 1, 5, 9, 12, 7, 7, 7, 7, 6, 6, 6, 10, 7, 2, 4, 3, 1]}, "mean_frequency_cm-1": 95, "mean_frequency_by_element_cm-1": {"Bi": 70, "Ge": 118, "Te": 92}, "debye_temperature_of_the_mean_frequency_K": 183, "widest_gap_cm-1": 0, "zero_point_energy_meV_per_atom": 17.7, "vibrational_free_energy_meV_per_atom": {"50 K": 16, "100 K": 8, "200 K": -24, "298 K": -67, "600 K": -245, "1000 K": -541}, "vibrational_entropy_J_per_K_mol_atoms": {"50 K": 9.4, "100 K": 21.8, "200 K": 37.6, "298 K": 47.2, "600 K": 64.5, "1000 K": 77.2}, "isochoric_heat_capacity_J_per_K_mol_atoms": {"50 K": 14.1, "100 K": 21.0, "200 K": 23.8, "298 K": 24.4, "600 K": 24.8, "1000 K": 24.9}, "isochoric_specific_heat_at_298_K_J_per_g_K": 0.192, "mean_on_site_force_constant_N_per_m": {"Bi": 72, "Ge": 68, "Te": 74}, "rms_displacement_along_one_axis_at_298_K_Å": {"Bi": 0.12, "Ge": 0.131, "Te": 0.117}, "rms_displacement_along_one_axis_at_0_K_Å": {"Bi": 0.038, "Ge": 0.05, "Te": 0.042}, "rms_displacement_by_axis_at_298_K_Å": {"Bi": {"c": 0.144, "perpendicular to c": 0.106}, "Ge": {"c": 0.145, "perpendicular to c": 0.124}, "Te": {"c": 0.139, "perpendicular to c": 0.103}}}, "measured": ["Measured: standard entropy 553.7 J/(mol K) (powder, 298 K, EMF of concentration cells).", "Measured: standard entropy 553.7 J/(mol K), or 50.34 J/(K·mol of atoms) (powder, 298 K, EMF of concentration cells)."], "structure": {"cell": {"a": 4.242, "c": 64.66}, "sites": [["Bi", "3a", 0, 0, 0], ["Bi", "3a", 0, 0, 0.2679], ["Ge", "3a", 0, 0, 0.4504], ["Ge", "3a", 0, 0, 0.5398], ["Ge", "3a", 0, 0, 0.7281], ["Te", "3a", 0, 0, 0.0831], ["Te", "3a", 0, 0, 0.185], ["Te", "3a", 0, 0, 0.3615], ["Te", "3a", 0, 0, 0.6343], ["Te", "3a", 0, 0, 0.8051], ["Te", "3a", 0, 0, 0.9067]], "relaxed_in": "r²SCAN+rVV10", "starting_structure": "a calculated one from the Materials Project"}, "ground_state": {"method": "r²SCAN+rVV10", "program": "dft", "energy_above_hull_meV_per_atom": 58, "magnetic_order": "none"}, "notes_on_the_results": {"notes": ["The zone's boundary is listed only where a wave doubles the cell. The softest mode there has 48% of its kinetic energy on Te and 44% on Bi, and moves the atoms mostly perpendicular to c.", "The spectrum has no gap wider than 6 cm⁻¹.", "The displacements are rough, since they rest on long waves that slide layers, chains or molecules past one another.", "It's calculated as a metal, without LO–TO splitting, so if the real crystal has a gap, the top of each band of modes may be too low.", "The remaining notes are on the crystal's structure and ground state.", "Another structure of this formula, one built by analogy with a form of Ge₃As₂Te₆, in space group R-3m, lies 15 meV per atom below the crystal.", "The ground state's bands, in r²SCAN+rVV10, touch or overlap only slightly, and that functional can close a real gap."]}, "run_times": {"this_property": ["r²SCAN+rVV10 single point, 90 runs: from 18 s (11 atoms, 392 k-points) to 8.6 min (22 atoms, 676 k-points) on 16 vCPUs, summing to 3.9 h.", "phonopy, phonon spectrum and thermal properties from given force constants (11 atoms): 2 s on 4 vCPUs (AMD EPYC).", "phonopy, phonon density of states from given force constants (11 atoms): 2 s on 4 vCPUs (AMD EPYC).", "phonopy, phonon dispersion from given force constants (11 atoms): 2 s on 4 vCPUs (AMD EPYC).", "Together these used 62 vCPU-hours."]}}